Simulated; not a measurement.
{"formula": "Tl2S", "space_group": "P-3", "property": "relaxed structure and ground state", "method": {"name": "PBE", "program": "dft", "in_general": "The crystal is relaxed with density functional theory in a plane-wave PAW code, using PBE, a GGA functional, with spin. DFT starts from a learned potential's guess (PET-MAD or PET-OMat) where that lies near the starting structure, and from the starting structure too where the guess goes far. A few collinear magnetic orders are tried wherever a moment survives, and the relaxation keeps the starting symmetry unless such an order lowers it. All this is at 0 K, for perfectly ordered crystals, without zero-point energy, spin–orbit coupling, a Hubbard U or long-range dispersion forces.", "caveats": ["Spin–orbit coupling, which is left out, may narrow or close this gap. In our tests on 202 insulators with thallium, pooled over methods from PBE and r²SCAN to hybrids and G₀W₀, it took 0.15 eV off the gap in the median, and up to 1.0."]}, "structure": {"cell": {"a": 7.311, "c": 6.393}, "sites": [["Tl", "6g", 0.032, 0.3505, 0.2586], ["S", "1a", 0, 0, 0], ["S", "2d", "1/3", "2/3", 0.945]], "relaxed_in": "PBE", "starting_structure": "a measured one from the Crystallography Open Database", "before_relaxation": {"space_group": "R3", "cell": {"a": 12.15, "c": 18.19}, "sites": [["Tl", "9b", 0.0773, 0.8743, 0], ["Tl", "9b", 0.0935, 0.562, 0.9812], ["Tl", "9b", 0.0948, 0.5679, 0.3122], ["Tl", "9b", 0.1986, 0.426, 0.8494], ["Tl", "9b", 0.2045, 0.0791, 0.8298], ["Tl", "9b", 0.2066, 0.0821, 0.496], ["S", "3a", 0, 0, 0.1146], ["S", "3a", 0, 0, 0.3859], ["S", "3a", 0, 0, 0.7187], ["S", "9b", 0.0025, 0.663, 0.105], ["S", "9b", 0.0099, 0.3425, 0.7248]]}}, "values": {"volume_Å3_per_atom": 32.88, "density_g_per_cm3": 7.42, "formation_energy_eV_per_atom": -0.352, "band_gap_eV": 0.63, "least_direct_gap_eV": 0.98, "magnetic_order": "none"}, "measured": ["The calculation began from the structure of COD 9012277 (Giester et al., Journal of Solid State Chemistry, 2002, doi:10.1006/jssc.2002.9711)."], "notes_on_the_results": {"notes": ["Relaxed Tl₂S: space group P-3, 9 atoms in the primitive cell, 32.88 Å³ per atom, 7.42 g/cm³", "The crystal began in space group R3 with 27 atoms in the primitive cell, and ended within 0.03 Å of this higher symmetry.", "Neighbours: Tl has 3 S (1 at 2.92, 1 at 2.96 and 1 at 3.02 Å) [TlS₃ trigonal pyramid]. S1 has 6 Tl at 2.96 Å [STl₆ octahedron]. S2 has 6 Tl (3 at 2.92 and 3 at 3.02 Å) [STl₆ octahedron, angles 81 to 102°]. The shortest Tl–Tl distance is 3.91 Å.", "The strongest bonds, judged by their lengths, form layers, and the shortest contact between those is Tl–Tl at 3.94 Å.", "DFT ends in this structure both from the starting structure and from a learned potential's guess.", "Formation energy: −0.352 eV per atom, from hcp Tl (space group P6_3/mmc) and orthorhombic S₈ (space group Fddd).", "Magnetism: no moments survive from a start with parallel spins.", "Band gap (PBE): 0.63 eV, indirect, from Γ to M. The least direct gap is 0.98 eV, at Γ. Spin–orbit coupling, which is left out, may narrow or close this gap. In our tests on 202 insulators with thallium, pooled over methods from PBE and r²SCAN to hybrids and G₀W₀, it took 0.15 eV off the gap in the median, and up to 1.0."]}, "run_times": {"this_calculation": ["The learned potential PET-MAD, first guess at the structure, which DFT may not use (27 atoms): 13 s on 4 vCPUs (AMD EPYC).", "PBE single point, 2 runs (27 atoms, 3×3×3 k-mesh, spin-polarised): 17 to 33 s each on 16 vCPUs (AMD EPYC).", "PBE single point (9 atoms, 4×4×4 k-mesh, spin-polarised): 7 s on 4 vCPUs (AMD EPYC).", "PBE relaxation, 6 runs: from 3 s (9 atoms, 150 k-points, 2 steps) to 39 s (27 atoms, 50 k-points, 5 steps) on 16 vCPUs, summing to 2.2 min.", "PBE relaxation (9 atoms, 80 k-points, 3 steps): 7 s on 4 vCPUs (AMD EPYC).", "PBE single point with band energies, 2 runs (9 atoms, 96 k-points): 8 s (bands at 40 k-points) and 11 s (bands at 105 k-points) on 4 vCPUs (AMD EPYC).", "Together these used 52 vCPU-minutes."]}}